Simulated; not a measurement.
{"step": "H2* → 2 H*", "covered_by": "(MeCp)*, 4 in the cell, or 2.2 a nm²", "abbreviations": {"MeCp": "methylcyclopentadienyl, C6H7"}, "face": "Ir(211)", "about": "Part of a network of reactions for the thermal atomic layer deposition of Ir on itself. The slab was cut from the crystal at rev-vdW-DF2's lattice (a = 3.859 Å), and is 8.5 Å thick, with its lowest 50% of atoms held. It has (111) terraces three atoms wide, between (100) steps. In rev-vdW-DF2's tests of this slab with Cl, CO and an adatom, a finer k-mesh than the energies' moved an energy of adsorption by up to 0.008 eV (0.4%), a wider cell (where the site was the same) by 0.009 eV (0.5%), and more held layers by 0.02 eV (1.2%), where the percentages are of those energies' mean size.", "method": "Plane-wave PAW DFT in our DFT code. rev-vdW-DF2 made the structures and vibrations, from starts that learned potentials proposed, and r²SCAN+rVV10, optB88-vdW and RPBE are single points on those structures. optB88-vdW is close kin to rev-vdW-DF2, so their agreement shows little. RPBE has no dispersion, so it binds large fragments too weakly, to the slab and to each other. A star marks what is adsorbed. Energies are electronic, with no zero-point energy unless they say so. PET-MAD ran with D3 dispersion. The slab is Ir120, with its lowest 60 atoms held, in a cell of 1.82 nm² by 25 Å, with a dipole correction. Its k-mesh is 2×2 shifted for structures and 2×2 shifted for energies, which are extrapolated from a Gaussian smearing of 0.2 eV. Each energy had a search for lower electronic states. rev-vdW-DF2's also tested for a magnet, and the other methods have spin only where it found one. In a bond or a structure the slab's atoms are marked (s) and the layer's (l), and z is from the slab's highest atom under the layer alone. Atoms count as bonded within 1.22 times the sum of their covalent radii plus 0.1 Å, and hollows of different stacking aren't told apart. Wavenumbers are with the slab held still, so by the reduced mass the stretch of a bond to one of its atoms is too low, by up to about half where that atom is much the lighter. The layer is held still too, so the stretch of a heavy atom's bond to one of its light atoms can be several times too low. The layer's copies are spectators, and whatever the equation names is added to them. Every structure has that same count, which stay whole on the slab but are arranged anew, and its energy is taken against the layer alone, as its own search arranged it, which needn't be the lowest way. What is added can squeeze the spectators into the rest of a small cell, which can cost more than on a wide face at this coverage. Only a metal atom that is added, bare or in a complex, may bond to spectators, and not if one of its ligands is their like. Any other bond to one counts as another species, and so as another step. Whether such a layer would form, or last at a process's temperature, isn't tested here. Each reactant and product is at its lowest found, in a cell of its own with the whole layer. But H2* was sought by landing the free molecule, so a lower form may lie behind a barrier. A path may pass through such a form, and the values still count from the given one.", "the_layer_alone_in_rev-vdW-DF2": {"copies_by_their_bonds": {"C to 1 Ir (×5)": 4}}, "search": "The learned potential PET-MAD began 18 scans and 40 guesses with the bonds half made, tried tops in 96 further arrangements of the spectators, and refined the lowest. DFT tried 3 of its lowest paths, and a lower one may exist. Moves between sites, of the spectators too, are taken to be faster than the step.", "known_errors": ["Against 15 barriers of small molecules on Ru, Rh, Ir and NiAl, derived from measurements (three are those of functionals that match molecular beams, one of them RPBE), the mean absolute error was 0.41 eV (46% of the mean size) in rev-vdW-DF2, 0.50 (55%) in r²SCAN+rVV10, 0.35 (39%) in optB88-vdW and 0.16 (18%) in RPBE. On average rev-vdW-DF2 put the 7 from the gas 0.56 eV (77%) too low, the 5 splittings on the surface 0.29 eV (31%) too low and the 3 recombinations 0.28 eV (22%) too high. In rev-vdW-DF2, 29 differences between them of over 0.2 eV (0.87 on average) were 58% off, and 86% had the right sign. So rev-vdW-DF2 missed our pass mark (0.2 eV and 25%, with differences under 50% off and 85% right in sign). RPBE met it. Trends between faces are barely tested. No measured case had a halogen, a precursor or a large ligand, or was on Mo or a silicide.", "That check is of clean faces. Among spectators only two values were checked, water's binding among O on Ru and CO's barrier to burning among O on Rh (with 0.44 of a layer, against the measured 0.5), and the mean absolute error was 0.18 eV (20% of the mean size) in rev-vdW-DF2, 0.33 (37%) in r²SCAN+rVV10, 0.18 (21%) in optB88-vdW and 0.27 (30%) in RPBE. These are too few for a pass.", "A lower arrangement may exist. A fragment that is no step's reactant has seldom had such a start.", "Of 161 random states and tops on covered faces, a search twice as long from another seed found one lower by over 0.1 eV for 29 (18%), by 1.12 eV at most, and only a higher one for 25. It found one for 1 of the 2 that had none.", "In 14 random cases with no spin in the narrower cells, VASP's r²SCAN+rVV10 gave the saddles' heights over their two ends within 0.008 eV of this program's on average (1.0% of their mean size), and 0.04 eV at worst."], "outcome": "The top is a saddle that was converged on DFT's forces, with a negative curvature along its mode. DFT relaxations from its two sides gave the structures before and after it. Those could stop at 0.05 eV/Å, so either may be a shelf and no true minimum. The saddle's mode hardly changes the reacting H–H distance, so it's mainly another motion, such as a turn, a slide or an approach to the slab.", "top_above_the_reactants_eV": {"covered": {"rev-vdW-DF2": 0.51, "r²SCAN+rVV10": 0.43, "optB88-vdW": 0.41, "RPBE": 0.86, "range": "0.45 eV, 81% of their mean size (0.10 eV without RPBE)"}}, "top_above_the_free_molecule_eV": {"covered": {"rev-vdW-DF2": 0.39, "r²SCAN+rVV10": 0.31, "optB88-vdW": 0.26, "RPBE": 0.87, "range": "0.61 eV, 133% of their mean size (0.13 eV without RPBE)", "signs": "agree"}, "clean": {"rev-vdW-DF2": 0.04, "r²SCAN+rVV10": -0.03, "optB88-vdW": 0.04, "RPBE": 0.24}}, "top_above_the_products_eV": {"covered": {"rev-vdW-DF2": 1.52, "r²SCAN+rVV10": 1.67, "optB88-vdW": 1.48, "RPBE": 1.41, "range": "0.26 eV, 17% of their mean size (0.19 eV without RPBE)"}, "clean": {"rev-vdW-DF2": 1.58, "r²SCAN+rVV10": 1.8, "optB88-vdW": 1.47, "RPBE": 1.54}}, "reaction_energy_eV": {"covered": {"rev-vdW-DF2": -1.01, "r²SCAN+rVV10": -1.24, "optB88-vdW": -1.07, "RPBE": -0.55, "range": "0.69 eV, 71% of their mean size (0.23 eV without RPBE)", "signs": "agree"}}, "rise_of_the_top_from_the_clean_face_eV": {"rev-vdW-DF2": 0.35, "r²SCAN+rVV10": 0.34, "optB88-vdW": 0.22, "RPBE": 0.62, "range": "0.40 eV, 105% of their mean size (0.13 eV without RPBE)", "signs": "agree"}, "rates": {"about": "By transition-state theory, at kT/h over the highest in free energy of the top and the two sides, with no tunnelling, diffusion or count of equivalent paths. Where two fragments meet, a constant is per site, and is to be multiplied by both coverages. The adsorbate's atoms vibrate harmonically on a rigid slab, with imaginary modes and those under 50 cm⁻¹ raised to that, which understates the entropy of what is loosely bound. They leave out the layer's own vibrations and the entropy of its arrangements.", "°C": [200, 300, 400], "forward": {"rev-vdW-DF2_zero_point_change_to_the_top_eV": 0.0, "rev-vdW-DF2_prefactor_over_the_top_at_300_°C_per_s": "6.4e+11", "log10_rate_constant_per_s": {"rev-vdW-DF2": [6.4, 7.3, 8.0], "r²SCAN+rVV10": [7.2, 8.0, 8.6], "optB88-vdW": [7.5, 8.2, 8.7], "RPBE": [2.7, 4.3, 5.4], "range": [4.8, 3.9, 3.3], "range_without_RPBE": [1.1, 0.9, 0.7]}}, "backward": {"rev-vdW-DF2_zero_point_change_to_the_top_eV": -0.01, "rev-vdW-DF2_prefactor_over_the_top_at_300_°C_per_s": "5.4e+12", "log10_rate_constant_per_s": {"rev-vdW-DF2": [-3.4, -0.5, 1.5], "r²SCAN+rVV10": [-5.0, -1.8, 0.4], "optB88-vdW": [-2.9, -0.1, 1.8], "RPBE": [-2.2, 0.5, 2.4], "range": [2.8, 2.3, 2.0], "range_without_RPBE": [2.1, 1.7, 1.4]}}, "from_the_gas": {"about": "Of an ideal gas that is trapped at every collision, and then either leaves or takes this step, on 15 sites a nm². It assumes a free way to where the path begins, which may be a ready hole in the layer, so the real chance may be orders of magnitude lower.", "collisions_per_site_and_s_at_10_Pa": [57000.0, 52000.0, 48000.0], "log10_chance_per_collision_if_the_way_in_is_free": {"rev-vdW-DF2": [-5.7, -4.8, -4.2], "r²SCAN+rVV10": [-4.9, -4.2, -3.6], "optB88-vdW": [-4.3, -3.7, -3.2], "RPBE": [-10.8, -9.0, -7.8], "range": [6.5, 5.3, 4.6], "range_without_RPBE": [1.4, 1.1, 1.0]}}}, "in_rev-vdW-DF2": {"apart": {"H2*": "it lies clear of the slab", "H*": "H to 1 Ir"}, "along_the_path": {"before": {"eV_against_the_top_on_the_structures_mesh": -0.16, "parting_H1–H2_Å": 0.76, "bonded": "it lies clear of the slab"}, "top": {"eV_against_the_top_on_the_structures_mesh": 0.0, "parting_H1–H2_Å": 0.78, "bonded": "no bond to the slab"}, "after": {"eV_against_the_top_on_the_structures_mesh": -0.67, "parting_H1–H2_Å": 1.94, "bonded": "H to 2 Ir; H to 1 Ir"}}, "at_the_top": {"bonds_to_the_slab_Å": "none, and the nearest contact is 2.22 Å", "own_bonds_Å": {"H1–H2": 0.78}, "bader_charge_e": 0.0, "bader_charges_e": {"H1": 0.02, "H2": -0.01}, "work_function_eV": {"the_layer_alone": 3.85, "with_it": 3.8}, "wavenumbers_cm-1": "381i 238 289 394 440 3855", "to_the_nearest_spectators_Å": ["H2–H(l) 2.27", "H1–H(l) 2.37", "H2–H(l) 2.54"], "structure_Å": "H1 0.00 0.00 1.07; H2 0.65 -0.25 1.41; H(l) 1.76 1.49 2.37; H(l) -1.13 -1.89 1.94; H(l) 1.25 -2.68 1.86"}}, "notes": ["Some of the clean face's values are from a cell of another width.", "On the clean face, the saddle's mode hardly changes the reacting H–H distance, so it's mainly another motion, such as a turn, a slide or an approach to the slab."], "doubts": ["Some of these results are doubtful; see the notes after them."], "notes_on_the_results": {"doubts": ["On PET-MAD 7 of 56 starts of H2* broke up, so it may split where it reaches the slab, as most of those starts put it in a ready hole in the layer. Its state is only the lowest that stayed whole."]}, "run_times": ["a search for a fragment's layers with the learned potential PET-MAD (224 atoms): 5,634 s on 16 vCPUs (AMD EPYC).", "anneals by molecular dynamics, and relaxations with a learned potential, and not DFT (172 atoms): 67 s on one shared H100.", "relaxations with a learned potential, and not DFT (172 atoms): 3 s on one shared H100.", "rev-vdW-DF2 relaxation of a slab in our DFT code, 4 runs (172 atoms): 666 to 1,927 s each on 16 vCPUs (AMD EPYC).", "rev-vdW-DF2 single point on a slab in our DFT code, with a search for lower electronic states, 4 runs (172 to 174 atoms): 88 to 1,199 s each on 16 vCPUs (AMD EPYC, Intel Xeon).", "a search for a fragment's poses with the learned potential PET-MAD (122 atoms): 395 s on 16 vCPUs (AMD EPYC).", "a search for a step's saddles with the learned potential PET-MAD, 2 runs (122 to 174 atoms): 1,055 to 2,825 s each on 16 vCPUs (AMD EPYC, Intel Xeon).", "a search for a fragment's poses among spectators with the learned potential PET-MAD (174 atoms): 623 s on 16 vCPUs (AMD EPYC).", "rev-vdW-DF2 search for a saddle and its ends in our DFT code, with the learned potential PET-MAD choosing the steps (174 atoms): 2,589 s on 16 vCPUs (AMD EPYC).", "r²SCAN+rVV10 single point on a slab in our DFT code, with a search for lower electronic states, 2 runs (172 to 174 atoms): 265 to 282 s each on 16 vCPUs (AMD EPYC).", "optB88-vdW single point on a slab in our DFT code, with a search for lower electronic states, 2 runs (172 to 174 atoms): 130 to 213 s each on 16 vCPUs (AMD EPYC, Intel Xeon).", "RPBE single point on a slab in our DFT code, with a search for lower electronic states, 2 runs (172 to 174 atoms): 75 to 106 s each on 16 vCPUs (AMD EPYC).", "rev-vdW-DF2 force constants of an adsorbate by finite differences in our DFT code (174 atoms): 586 s on 16 vCPUs (Intel Xeon)."]}